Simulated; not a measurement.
{"formula": "C12H14O4S", "space_group": "P2_1", "property": "relaxed structure and formation energy", "method": {"name": "r²SCAN+rVV10", "program": "dft", "known_error": "On molecular and organic crystals with hydrogen in our tests, none with a Hubbard U, it put 14 formation energies 0.1 eV per atom below their measured enthalpies, and made volumes 5% too small, on average. Its competing phases and elements may have used any of our builds. Put on one zero, their energies agreed within 0.13 meV per atom in nine of ten, but about one magnetic run in fifty ended in another state."}, "notes": ["The hull is built from a list of measured and predicted phases of these elements, in the same method. Most of those were relaxed by a learned potential and then loosely by DFT, which in a few left the potential's cell as it was.", "The formation energy leaves out zero-point energy, which matters with so much hydrogen.", "The cohesive energy is relative to free atoms, and not to free molecules.", "An organic compound can lie far above the hull and still keep, since its bonds change only over high barriers.", "The groups are judged by their atoms' distances, and leave out bonds to metals.", "A label such as C1 counts that element's sites, in the structure's order.", "The formation energy is relative to graphite, H₂ molecules, O₂ molecules and orthorhombic S₈.", "Our list of phases has no other structure of this formula, so none was compared.", "In a crystal of molecules, the gap in r²SCAN+rVV10 was typically 35 to 45% narrower than by G₀W₀ in our tests."], "structure": {"cell": {"a": 9.568, "b": 5.462, "c": 10.995, "beta": 92.12}, "sites": [["C", "2a", 0.1184, 0, 0.3747], ["C", "2a", 0.1393, 0.2074, 0.9596], ["C", "2a", 0.1818, 0.0632, 0.5768], ["C", "2a", 0.192, 0.0896, 0.0634], ["C", "2a", 0.1915, 0.8966, 0.6853], ["C", "2a", 0.2021, 0.4205, 0.9187], ["C", "2a", 0.221, 0.4207, 0.3608], ["C", "2a", 0.2525, 0.1501, 0.3775], ["C", "2a", 0.3051, 0.1928, 0.128], ["C", "2a", 0.3153, 0.089, 0.5045], ["C", "2a", 0.3179, 0.5173, 0.982], ["C", "2a", 0.3696, 0.4047, 0.0879], ["H", "2a", 0.0499, 0.1308, 0.9095], ["H", "2a", 0.0907, 0.8872, 0.7281], ["H", "2a", 0.1446, 0.9226, 0.0948], ["H", "2a", 0.1417, 0.2429, 0.6017], ["H", "2a", 0.167, 0.4915, 0.4391], ["H", "2a", 0.155, 0.4531, 0.2795], ["H", "2a", 0.1604, 0.5085, 0.837], ["H", "2a", 0.2229, 0.7129, 0.6589], ["H", "2a", 0.2687, 0.9669, 0.752], ["H", "2a", 0.3184, 0.5226, 0.3539], ["H", "2a", 0.368, 0.6812, 0.9491], ["H", "2a", 0.3823, 0.236, 0.5414], ["H", "2a", 0.4263, 0.8131, 0.5748], ["H", "2a", 0.4588, 0.4786, 0.1393], ["O", "2a", 0.0503, 0.927, 0.2875], ["O", "2a", 0.0799, 0.958, 0.4886], ["O", "2a", 0.3872, 0.8656, 0.4951], ["O", "2a", 0.4905, 0.6795, 0.7073], ["S", "2a", 0.3771, 0.0417, 0.2611]], "relaxed_in": "r²SCAN+rVV10", "before_relaxation": {"source": "a measured one from the Crystallography Open Database", "space_group": "P2_1", "cell": {"a": 9.733, "b": 5.654, "c": 11.165, "beta": 93.49}, "sites": [["C", "2a", 0.1215, 0, 0.3761], ["C", "2a", 0.1455, 0.205, 0.9662], ["C", "2a", 0.186, 0.0575, 0.5754], ["C", "2a", 0.1923, 0.0945, 0.0697], ["C", "2a", 0.1955, 0.9013, 0.6831], ["C", "2a", 0.2068, 0.4026, 0.9264], ["C", "2a", 0.2206, 0.4041, 0.3671], ["C", "2a", 0.254, 0.1417, 0.3814], ["C", "2a", 0.3024, 0.1922, 0.1366], ["C", "2a", 0.3155, 0.0804, 0.506], ["C", "2a", 0.3161, 0.4975, 0.9907], ["C", "2a", 0.3655, 0.3939, 0.0979], ["H", "2a", 0.0697, 0.1429, 0.922], ["H", "2a", 0.1087, 0.9003, 0.7197], ["H", "2a", 0.1509, 0.9563, 0.0946], ["H", "2a", 0.1561, 0.2154, 0.599], ["H", "2a", 0.1647, 0.4537, 0.4304], ["H", "2a", 0.1715, 0.4301, 0.291], ["H", "2a", 0.174, 0.4733, 0.855], ["H", "2a", 0.2181, 0.7435, 0.6595], ["H", "2a", 0.2658, 0.9596, 0.7396], ["H", "2a", 0.3045, 0.4937, 0.3707], ["H", "2a", 0.3583, 0.6327, 0.9629], ["H", "2a", 0.3773, 0.2042, 0.5389], ["H", "2a", 0.4178, 0.8251, 0.5612], ["H", "2a", 0.4397, 0.4597, 0.1426], ["O", "2a", 0.0546, 0.9281, 0.2909], ["O", "2a", 0.0854, 0.9603, 0.4876], ["O", "2a", 0.3826, 0.8641, 0.4955], ["O", "2a", 0.4976, 0.6672, 0.7002], ["S", "2a", 0.3714, 0.0431, 0.2676]]}}, "values": {"formation_energy_eV_per_atom": -0.273, "energy_above_hull_meV_per_atom": 202, "cohesive_energy_eV_per_atom": 4.78, "band_gap_eV": 3.83, "gap_is_direct": false, "least_direct_gap_eV": 3.87, "density_g_per_cm3": 1.47, "volume_Å3_per_atom": 9.26, "magnetic_order": "none", "covalent_groups_of_non_metals_per_formula_unit": {"C12H14O4S": 1}, "dimensions_of_bonding": 0, "is_polar": true, "nearest_neighbours_Å": {"H–O": 0.98, "C–H": 1.08, "C–O": 1.21, "C–C": 1.39, "O–S": 1.5}, "neighbours": {"C1": "2 O at 1.21 and 1.34 Å (122° apart) and 1 C at 1.52 Å", "C2, C4, C6, C11 and C12": "1 H at 1.08 Å and 2 C at 1.39 Å (C–C–C 119 to 120°)", "C3 and C10": "1 H at 1.09 to 1.10 Å, 1 O at 1.41 to 1.47 Å and 2 C at 1.50 to 1.54 Å", "C5 and C7": "3 H at 1.09 Å and 1 C at 1.50 to 1.52 Å", "C8": "3 C (2 at 1.52 and 1 at 1.54 Å) and 1 S at 1.88 Å", "C9": "2 C at 1.39 Å (121° apart) and 1 S at 1.79 Å", "H1, H2, H3, H4, H5, H6, H7, H8, H9, H10, H11, H12 and H14": "1 C at 1.08 to 1.10 Å", "H13": "1 O at 0.98 Å, facing 1 O at 1.72 Å (O–H···O 172°)", "O1": "1 C at 1.21 Å", "O2": "2 C at 1.34 and 1.47 Å (111° apart)", "O3": "1 H at 0.98 Å and 1 C at 1.41 Å", "O4": "1 S at 1.50 Å", "S": "1 O at 1.50 Å and 2 C at 1.79 and 1.88 Å"}, "lowest_mixture_of_other_formulas": [{"formula": "H2O", "space_group": "R-3", "share_of_atoms": 0.387, "formation_energy_eV_per_atom": -1.067, "structure_is_from": "the Materials Project"}, {"formula": "C", "share_of_atoms": 0.339}, {"formula": "CH4", "space_group": "I-43m", "share_of_atoms": 0.242, "formation_energy_eV_per_atom": -0.258, "structure_is_from": "the Materials Project"}, {"formula": "S", "share_of_atoms": 0.032}], "energy_above_that_mixture_meV_per_atom": 202}, "measured": ["Measured at an unlisted temperature: a = 9.733 Å, b = 5.654 Å, c = 11.165 Å and β = 93.49° (Journal of Organic Chemistry, 2010; COD 4025632). The relaxed volume is 6.4% smaller. In the measured cell, the relaxed fractional coordinates put every atom but H within 0.13 Å of its measured place, and every H within 0.31 Å. A measured place of H is often rough, above all where it was found with X-rays, which hardly see H and put it too near the atom that it is bonded to."], "notes_on_the_results": {"notes": ["DFT reaches this structure both by itself and after a learned potential has taken the relaxation's first steps. No distortion of lower symmetry was looked for, except any that an order of spins or orbitals brings, so the crystal may be unstable against one.", "Its volume ends 6% smaller than in the measured structure from which it began. The calculation leaves out thermal and zero-point expansion.", "The strongest bonds, judged by their lengths, form separate C₁₂H₁₄O₄S groups, and the shortest contact between those is H–O at 1.72 Å. Between atoms other than H it is O–O at 2.70 Å.", "No moments survive from a start with parallel spins.", "The band gap is indirect, from a point near k = (0.48, 0.36, −0.51) to the zone-boundary point k = (0, 0, 0.5). The least direct gap lies at the zone-boundary point k = (0, 0, 0.5). Here k is in the reciprocal axes of the conventional cell."]}, "run_times": {"relaxation_and_ground_state": ["The learned potential PET-MAD, first guess at the structure, which DFT may not use (62 atoms): 47 s on 4 vCPUs (AMD EPYC).", "r²SCAN+rVV10 single point, 2 runs (62 atoms, spin-polarised): 15 s (18 k-points) and 19 s (16 k-points) on 16 vCPUs (AMD EPYC).", "r²SCAN+rVV10 relaxation, 4 runs (62 atoms): from 16 s (12 k-points, 6 steps) to 40 s (16 k-points, 14 steps) on 16 vCPUs (AMD EPYC), summing to 1.8 min.", "r²SCAN+rVV10 single point with band energies, 2 runs (62 atoms, 18 k-points): 23 s (bands at 32 k-points) and 41 s (bands at 57 k-points) on 16 vCPUs (AMD EPYC).", "Together these used 59 vCPU-minutes."]}}